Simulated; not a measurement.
{"formula": "YAlTe2", "space_group": "Pm", "property": "orbital make-up of the electronic states", "method": {"name": "r²SCAN+rVV10, with Löwdin's projections of the states", "program": "our DFT code", "known_error": "In our tests on 61 crystals, our DFT code and VASP agreed within 0.05 eV on a centre and 1 point on a share nine times in ten, but another choice of orbitals often changes a share by 10 to 60% of itself, and typically moves a centre by 0.1 eV, or by 0.3 for an early metal's d and 0.7 for a metal's p."}, "notes": ["Our DFT code projects the states on free atoms' orbitals, made orthogonal by Löwdin's method, and our own script averages over energy, so counts and shares are approximate.", "A shell's centre is the mean energy of the middle 80% of its filled states, over all its element's atoms, and its marks are the means around their 10% and 90% points. Its count includes its share of the bonds, so a formally empty shell has one too.", "Energies are from the valence-band top, and states are counted down to −17 eV. A shell may have gaps between its marks, so its centre is a mean and needn't be a level. Weight in a distant band can pull a mark far out, and the centre too.", "The shares of the highest filled and the lowest empty state are means over any states that are degenerate with them. Those within 0.3 eV can differ, since a flatter band nearby can outweigh that state.", "The rest of the states lies in shells that aren't named, such as most elements' outer s, or in no orbital, as between the atoms. Most metals' empty p shells aren't projected on, so their neighbours' counts and shares take in part of that weight.", "The d shell of Y is wide enough to take in part of the neighbours' states, so its weight in the filled states can be too high.", "These states are calculated without spin–orbit coupling, which would split Te 5p, and could mix or swap the make-up of the band edges."], "caution": "The crystal's structure or ground state is in some doubt; see the notes after the results.", "values": {"filled_shells": {"Y 4d": {"electrons_per_atom": 2.1, "centre_eV": -3.39, "lower_mark_eV": null, "upper_mark_eV": -1.1}, "Al 3p": {"electrons_per_atom": 1.8, "centre_eV": null, "lower_mark_eV": null, "upper_mark_eV": -1.3}, "Te 5s": {"electrons_per_atom": 1.7, "centre_eV": -12.31, "lower_mark_eV": -13.1, "upper_mark_eV": -9.4}, "Te 5p": {"electrons_per_atom": 4.4, "centre_eV": -3.86, "lower_mark_eV": -6.2, "upper_mark_eV": -2.1}}, "shares_within_0.3_eV_of_the_valence_band_top_percent": {"Te 5p": 34, "Y 4d": 21, "Al 3p": 18, "Te 5s": 3, "the rest": 24}, "shares_within_0.3_eV_of_the_conduction_band_bottom_percent": {"Y 4d": 43, "Al 3p": 29, "Te 5p": 10, "Te 5s": 7, "the rest": 11}, "shares_of_the_highest_filled_state_percent": {"Te 5p": 40, "Y 4d": 19, "Al 3p": 17, "Te 5s": 1, "the rest": 24}, "shares_of_the_lowest_empty_state_percent": {"Y 4d": 53, "Al 3p": 42, "Te 5p": 3, "the rest": 2}}, "structure": {"cell": {"a": 4.261, "b": 4.252, "c": 6.21, "beta": 109.81}, "sites": [["Y", "1a", 0, 0, 0], ["Al", "1b", 0.2663, 0.5, 0.384], ["Te", "1a", 0.715, 0, 0.4076], ["Te", "1b", 0.4199, 0.5, 0.8376]], "relaxed_in": "r²SCAN+rVV10", "starting_structure": "a calculated one from the Alexandria database"}, "ground_state": {"method": "r²SCAN+rVV10", "program": "our DFT code", "energy_above_hull_meV_per_atom": 85, "magnetic_order": "none"}, "notes_on_the_results": {"notes": ["Part of Al 3p lies far down, among the s bands, which pull its lower mark down to −12.5 eV, and can pull its centre too, which comes out at −5.11 eV, so neither is given as a value.", "Part of Y 4d lies far down, among the s bands, which pull its lower mark down to −9.1 eV, so that isn't given as a value.", "The remaining notes are on the crystal's structure and ground state.", "In r²SCAN+rVV10, a gap as narrow as this crystal's is often half the real one, or less."]}, "run_times": {"this_property": ["Our DFT code, r²SCAN+rVV10 single point with density of states (4 atoms, 245 k-points, 1,820-point k-mesh for the density of states): 17 s on 16 vCPUs (AMD EPYC)."]}}